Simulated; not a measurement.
{"formula": "LuIr2", "space_group": "Fd-3m", "property": "relaxed structure and ground state", "method": {"name": "r²SCAN0", "program": "dft", "in_general": "The crystal is relaxed with density functional theory in a plane-wave PAW code, using r²SCAN0, a hybrid of r²SCAN with a quarter of exact exchange, with spin. DFT starts from a learned potential's guess (PET-MAD or PET-OMat) where that lies near the starting structure, and from the starting structure too where the guess goes far. A few collinear magnetic orders are tried wherever a moment survives, and the relaxation keeps the starting symmetry unless such an order lowers it. All this is at 0 K, for perfectly ordered crystals, without zero-point energy, spin–orbit coupling, a Hubbard U or long-range dispersion forces. Here r²SCAN relaxes each crystal first and searches its magnetic orders. r²SCAN0 then relaxes it again on a coarser k-mesh, and its energy is corrected to the usual mesh by the change that r²SCAN shows between the two. In HSE06, where we tested it, that leaves an error of about 2 meV per atom in an insulator, and up to 20 in a metal. Where both functionals give a crystal no moments and a gap of over 0.15 eV, and r²SCAN shows that the coarser mesh displaces its structure, that is corrected in the same way."}, "notes": ["r²SCAN0 began from r²SCAN's result, and ran on a coarser k-mesh. Its energy is corrected to the usual mesh by the change that r²SCAN shows between the two, which in a metal leaves it uncertain by 5 to 20 meV per atom."], "values": {"volume_Å3_per_atom": 17.09, "density_g_per_cm3": 18.11, "formation_energy_eV_per_atom": -0.941, "band_gap_eV": 0.0, "magnetic_order": "none"}, "structure": {"origin_choice": 2, "cell": {"a": 7.43}, "sites": [["Lu", "8a", 0.125, 0.125, 0.125], ["Ir", "16d", 0.5, 0.5, 0.5]], "relaxed_in": "r²SCAN0", "starting_structure": "a measured one from the Crystallography Open Database", "before_relaxation": {"space_group": "Fd-3m", "origin_choice": 2, "cell": {"a": 7.453}, "sites": [["Lu", "8a", 0.125, 0.125, 0.125], ["Ir", "16d", 0.5, 0.5, 0.5]]}}, "measured": ["Measured at an unlisted temperature: a = 7.453 Å (Takano et al., Solid State Communications 61, 611, 1987; COD 1522985). The relaxed volume is 0.9% smaller."], "notes_on_the_results": {"notes": ["Relaxed LuIr₂: space group Fd-3m, 6 atoms in the primitive cell, 17.09 Å³ per atom, 18.11 g/cm³", "Neighbours: Lu has 12 Ir at 3.08 Å and 4 Lu at 3.22 Å. Ir has 6 Ir at 2.63 Å and 6 Lu at 3.08 Å [icosahedron].", "Formation energy: −0.941 eV per atom, from hcp Lu (space group P6_3/mmc, ferromagnetic in the lowest state that our search found in r²SCAN0, unlike the real metal) and fcc Ir (space group Fm-3m).", "Magnetism: no moments. No lower state with moments came from a search in r²SCAN, or from a start with high spins in r²SCAN0.", "r²SCAN had relaxed the crystal to 17.32 Å³ per atom.", "Band gap (r²SCAN0): none, so it is a metal."]}, "run_times": {"this_calculation": ["r²SCAN single point, 7 runs (6 atoms): from 3 s (7×7×7 k-mesh, light settings) to 5 s (1,024 k-points) on 4 vCPUs (AMD EPYC), summing to 27 s.", "r²SCAN relaxation (6 atoms, 7×7×7 k-mesh, 4 steps): 4 s on 4 vCPUs (AMD EPYC).", "r²SCAN0 single point, 3 runs (6 atoms, 5×5×5 k-mesh): from 27 s to 95 s (spin-polarised) on 16 vCPUs (Intel Xeon), summing to 3.1 min.", "r²SCAN0 relaxation (6 atoms, 5×5×5 k-mesh, 5 steps): 98 s on 16 vCPUs (Intel Xeon).", "Together these used 78 vCPU-minutes."]}}